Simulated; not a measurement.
{"formula": "CaCu2SnS4", "space_group": "I-42m", "property": "Bader charges", "method": {"name": "r²SCAN, with Bader's analysis of the density", "program": "our DFT code", "known_error": "In our tests on over 100 crystals, our DFT code's and VASP's mean charges of an element differed by 0.01 e in the median, and by about 0.3 e at most, in perchlorates, where our DFT code's match a calculation with all the electrons."}, "notes": ["A Bader charge is not an oxidation state: in a salt it's usually smaller, and in an alloy it also counts how the atoms share the space.", "Our own script averages the atoms' charges, and gives any maximum of the density on a bond between two like atoms of a non-metal or metalloid to those atoms.", "The values leave out spin–orbit coupling.", "The remaining notes are on the crystal's structure and ground state.", "r²SCAN puts Cu's and Ag's filled d levels too high, so such a compound's gap is typically 0.6 to 1.1 eV too narrow, and can close."], "values": {"mean_charges_e": {"Ca": 1.53, "Cu": 0.52, "Sn": 1.53, "S": -1.03}, "mean_basin_volumes_Å3": {"Ca": 15.1, "Cu": 15.2, "Sn": 18.7, "S": 28.4}}, "structure": {"cell": {"a": 5.885, "c": 10.251}, "sites": [["Ca", "2a", 0, 0, 0], ["Cu", "4d", 0, 0.5, 0.25], ["Sn", "2b", 0, 0, 0.5], ["S", "8i", 0.2279, 0.2279, 0.3539]], "relaxed_in": "r²SCAN", "starting_structure": "a calculated one from the Alexandria database"}, "ground_state": {"method": "r²SCAN", "program": "our DFT code", "energy_above_hull_meV_per_atom": 93, "magnetic_order": "none"}, "run_times": {"this_property": ["Our DFT code, r²SCAN single point with Bader charges (8 atoms, 245 k-points): 16 s on 4 vCPUs (AMD EPYC)."]}}